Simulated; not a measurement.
{"formula": "PbCuAsS3", "space_group": "Pmn2_1", "property": "an insulator's optical gap, which is its quasiparticle gap less the exciton's binding", "method": {"name": "G₀W₀ with the Wannier–Mott model, starting from the crystal as relaxed in r²SCAN", "program": "dft", "as_run": ["Optical gap by G₀W₀, with the Wannier–Mott model in place of the Bethe–Salpeter equation, in the DFT code, from r²SCAN's states on its structure from r²SCAN. Spin–orbit coupling, phonons and the ions' screening are left out."], "by_quantity": ["optical gap: G₀W₀ and the Wannier–Mott model, for the lowest exciton, which may be dark or indirect; with the binding by the Wannier–Mott model"], "in_general": "The lowest singlet exciton's binding energy is taken off G₀W₀'s gap from r²SCAN. Spin–orbit coupling, phonons and the ions' screening are left out. The result missed 45 measured optical gaps above 3 eV by 0.4 eV on average, against HSE06's 0.8. It averaged 0.3 eV too low above 5 eV. Those tests extrapolated the basis, where this calculation takes the DFT code's correction for it, and their errors needn't hold where compact d or f levels form a band edge. The DFT code calculates the quasiparticle levels and solves the equation. Our own scripts extrapolate both in k-points, apply the DFT code's correction for the incomplete basis, subtract the binding from the gap, and solve the Wannier–Mott model for an exciton that is too wide.", "caveats": ["No parameter was fitted to measurement, but r²SCAN is G₀W₀'s usual start here because it came nearest to measured gaps in tests, which may have included this crystal."]}, "notes": ["Optical gap by G₀W₀, with the Wannier–Mott model in place of the Bethe–Salpeter equation, in the DFT code, from r²SCAN's states on its structure from r²SCAN. Spin–orbit coupling, phonons and the ions' screening are left out."], "caution": "Some of these results are doubtful; see the notes after them.", "structure": {"cell": {"a": 7.615, "b": 8.148, "c": 8.954}, "sites": [["Pb", "2a", 0, 0.0485, 0], ["Pb", "2a", 0, 0.419, 0.308], ["Cu", "4b", 0.239, 0.226, 0.7304], ["As", "2a", 0, -0.0002, 0.4667], ["As", "2a", 0, 0.5671, 0.8814], ["S", "2a", 0, 0.2472, 0.5828], ["S", "2a", 0, 0.7177, 0.1], ["S", "4b", 0.2249, 0.0467, 0.3039], ["S", "4b", 0.2279, 0.3953, 0.9373]], "relaxed_in": "r²SCAN", "starting_structure": "a measured one from the Crystallography Open Database"}, "values": {"optical_gap_by_G₀W₀_and_the_Wannier–Mott_model_in_eV": "1.7 (with the binding by the Wannier–Mott model)", "energy_of_the_lowest_direct_exciton_by_G₀W₀_and_the_Wannier–Mott_model_in_eV": 1.7, "excess_of_the_least_direct_gap_over_the_band_gap_by_G₀W₀_before_the_exciton_in_eV": 0, "binding_energy_of_the_exciton_that_the_optical_gap_counts_in_eV": "0.08 (by the Wannier–Mott model)", "band_gap_by_G₀W₀_before_the_exciton_in_eV": 1.78, "is_found_to_have_a_dark_or_weak_lowest_exciton_with_no_bright_line_within_0.4_eV_(counted_as_no_if_its_brightness_isn't_calculated)": false}, "notes_on_the_results": {"notes": ["Band gap by G₀W₀: 1.78 eV, direct, at Γ.", "The exciton is too wide for the equation's k-meshes, so its binding there isn't settled. The Wannier–Mott model stands in, with r²SCAN's masses and an electronic permittivity of 8.40 by perturbation theory. It gives a binding energy of 0.08 eV. These bands suit that model poorly, so the value is rough. The model is solved variationally, with a hydrogen-like orbit that has its own radius along each axis, since a mean over directions would bind this exciton too weakly. The exciton's brightness isn't calculated.", "Optical gap: 1.70 eV, with a numerical error of about 0.25 eV. That error's share from the basis isn't measured for this crystal, but is taken as 40% of G₀W₀'s correction for it, and at least 0.25 eV.", "The compact d levels of Cu converge very slowly with the basis in GW, so where they form a band edge, the gap rests on the DFT code's correction for that basis, and may be off by a few tenths of an eV. Spin–orbit coupling narrows r²SCAN's gap by 0.42 eV, which isn't included."], "on_the_method": {"caveats": ["The exciton is too wide for the equation's k-meshes, so its binding there isn't settled. The Wannier–Mott model stands in, with r²SCAN's masses and an electronic permittivity of 8.40 by perturbation theory. It gives a binding energy of 0.08 eV. These bands suit that model poorly, so the value is rough.", "The compact d levels of Cu converge very slowly with the basis in GW, so where they form a band edge, the gap rests on the DFT code's correction for that basis, and may be off by a few tenths of an eV."], "uncertainty_of_the_calculation": {"optical gap": "0.25 eV"}}}, "run_times": {"this_calculation": ["G₀W₀@r²SCAN quasiparticle energies with their ground state, 2 runs (24 atoms, 1,394 bands, 100 eV screening cutoff): 11 min (4 k-points) and 16 min (8 k-points) on 16 vCPUs (Intel Xeon).", "G₀W₀@r²SCAN quasiparticle energies without the basis correction, with their ground state (24 atoms, 8 k-points, 1,394 bands, 100 eV screening cutoff): 52 s on 16 vCPUs (Intel Xeon).", "G₀W₀@r²SCAN quasiparticle energies with the basis correction, with their ground state (24 atoms, 8 k-points, 824 bands, 101 eV screening cutoff): 43 s on 16 vCPUs (Intel Xeon).", "r²SCAN single point with band energies, 2 runs (24 atoms, 3×3×3 k-mesh): 27 s (bands at 1 k-point) and 34 s (bands at 3 k-points) on 4 vCPUs (AMD EPYC).", "r²SCAN single point with band energies, 3 runs (24 atoms, 72 k-points): from 19 s (bands at 1 k-point) to 45 s (bands at 10 k-points) on 16 vCPUs, summing to 1.7 min.", "r²SCAN DFPT permittivity and Born charges with their ground state (24 atoms, 96 k-points, 384-point k-mesh for the field's response in a reduced basis): 23 min on 16 vCPUs (Intel Xeon).", "BSE@r²SCAN singlet and triplet excitons with their ground state and RPA screening, 3 runs (24 atoms, 9 valence and 6 conduction bands, 446 empty bands in the screening, 50 eV screening cutoff): from 98 s (8 k-points) to 12 min (36 k-points) on 16 vCPUs, summing to 20 min.", "r²SCAN+SOC single point with band energies (24 atoms, 3×3×3 k-mesh, with a search for the band edges over many further k-points): 18 min on 16 vCPUs (AMD EPYC).", "Together these used 24 vCPU-hours."]}}